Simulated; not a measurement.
{"material": "LaIr₅ on GaAs(001)", "family": "metallic compounds on III–V and II–VI semiconductors", "design": {"semiconductor": "GaAs", "face": "(001)", "contact": "LaIr5"}, "name": "LaIr₅ on GaAs(001)", "semiconductor": "GaAs", "semiconductor_face": "(001)", "contact": "LaIr5", "contact_structure": "relaxed from COD 1523280", "contact_space_group": "P6/mmm", "spin": "none, so any magnetic order is left out", "terminating_element": null, "segregated_element": null, "method": "Periodic cells of alternating semiconductor and contact, each with two interfaces and its own orientation of the contact, which takes the strain. The learned potential PET-MAD chose each cell's endings and arrangement. Our DFT code then relaxed all but the semiconductor's middle in r²SCAN (PAW, 480 eV). A barrier joins r²SCAN's Fermi level to the bulk's HSE06 band edges through the electrostatic potential in that middle, with spin–orbit coupling in the valence edge. It and the interface energy are means of the cell's two interfaces. The interface energy is against the bulk semiconductor and the strained contact, whose strain energy is the learned potential's, at the chemical potentials given, which are in the middle of any range that is left free, and against the pure element for any added atoms. That with no reservoir has each cell at the potentials that favour it least, of those that the two crystals allow. A relaxation has settled once its forces are under 0.12 eV/Å and the next step promises under 0.03 eV, or once they are under 0.35 eV/Å and two steps have gained under 0.03 eV.", "check_against_measurements": {"summary": "This method failed its comparison with measurements on such contacts. Against 47 published barriers of cleanly laid contacts on III–V crystals, nearly all pure metals and two on an antimony-covered face, it was 0.30 eV off (root mean square), and 0.19 eV too low on average. The difference between two contacts on one crystal was 0.22 eV off, which is worse than the 0.17 eV of predicting none, though the difference between two semiconductors under one metal did beat that. These compounds, the ordered alloys and interface energies are unchecked. So these values are this method's, and aren't known to be a real contact's.", "properties": {}}, "notes": ["arsenic's chemical potential is against its layers as r²SCAN relaxed them, which lie much further apart than in grey arsenic", "every interface is clean and at 0 K; the search lets the outer 3 to 4 Å of each crystal mix, which for a reactive metal can take up most or all of the contact, as that may be only 11 Å thick", "the search is short and can miss the lowest arrangement, and the barriers have no image lowering or band bending", "the k-mesh is shifted to leave out the zone's centre, so states at a band's very edge aren't sampled; a negative barrier means that the Fermi level lies in the band, and its size is rough", "VASP supplied the band edges' small steps from the k-mesh to the true extrema, and the spin–orbit shift"], "caution": "Some of these results are doubtful; see the notes after them.", "electron_barrier_eV": 0.54, "hole_barrier_eV": 0.68, "hse06_band_gap_eV": 1.23, "interface_energy_J_per_m2": -0.29, "interface_energy_with_no_reservoir_J_per_m2": 0.23, "values_are": "means over the cells", "cells_without_a_result": 0, "barrier_standard_error_eV": 0.07, "barrier_standard_error_is": "from the 0.14 eV by which such a contact's cells usually scatter", "chemical_potentials_against_the_elements_eV": {"Ga": -0.45, "As": -0.45, "La": -0.94, "Ir": -0.19}, "cells": [{"contact_face": "(0001)", "contact_strains_percent": [5.9, 1.9], "area_angstrom2": 80.4, "formula": "As39Ga39Ir49La14", "electron_barrier_eV": 0.45, "hole_barrier_eV": 0.78, "interface_energy_J_per_m2": -0.54, "k_mesh": [6, 2, 1], "largest_force_eV_per_angstrom": 0.067, "relaxation_settled": true, "thickest_mixed_layer_angstrom": 3.0, "contact_atoms": 63, "contact_atoms_over_3.6_angstrom_from_the_semiconductors": 33, "structure_from_the_learned_potential": {"lattice_angstrom": [[4.01, 4.01, 0.0], [-12.029, 8.019, 0.0], [-3.975, 5.367, 36.244]], "species": ["Ir", "Ir", "Ir", "Ir", "Ir", "Ir", "Ir", "Ir", "Ir", "La", "La", "La", "Ga", "Ga", "Ir", "Ir", "Ir", "Ir", "Ga", "Ga", "As", "As", "La", "As", "As", "As", "Ga", "Ga", "Ga", "Ga", "Ga", "As", "As", "As", "As", "As", "Ga", "Ga", "Ga", "Ga", "Ga", "As", "As", "As", "As", "As", "Ga", "Ga", "Ga", "Ga", "Ga", "As", "As", "As", "As", "As", "Ga", "Ga", "Ga", "Ga", "Ga", "As", "As", "As", "As", "As", "Ga", "Ga", "Ga", "Ga", "Ga", "As", "As", "As", "As", "As", "Ga", "Ga", "Ga", "Ga", "Ga", "As", "As", "As", "As", "As", "La", "Ga", "Ga", "Ga", "Ga", "Ga", "Ir", "Ir", "As", "As", "Ir", "As", "Ir", "Ir", "Ir", "As", "La", "La", "La", "Ir", "Ir", "Ir", "Ir", "Ir", "Ir", "Ir", "Ir", "Ir", "La", "La", "La", "Ir", "Ir", "Ir", "Ir", "Ir", "Ir", "Ir", "Ir", "Ir", "Ir", "Ir", "Ir", "Ir", "Ir", "Ir", "La", "La", "La", "Ir", "Ir", "Ir", "Ir", "Ir", "Ir"], "cartesian_positions_angstrom": [[0.924, 3.462, -13.389], [-7.76, 8.078, -13.487], [-4.453, 4.731, -13.321], [-2.542, 6.561, -12.94], [-1.155, 1.361, -12.896], [-5.841, 10.057, -12.999], [-5.19, 7.353, -13.347], [-10.381, 8.739, -13.265], [0.174, 6.008, -13.052], [-1.922, 4.057, -11.593], [-8.141, 10.814, -11.428], [-7.477, 5.188, -11.495], [0.754, 1.997, -11.389], [-9.045, 7.824, -11.224], [-5.037, 3.522, -11.015], [-6.502, 8.057, -11.1], [-4.578, 6.139, -11.061], [1.395, 4.324, -10.805], [0.095, 5.954, -9.646], [-2.823, 6.64, -9.423], [-5.431, 4.935, -9.006], [-6.175, 8.638, -8.801], [-0.638, 1.875, -8.831], [1.954, 3.298, -8.557], [-10.088, 7.315, -8.716], [-1.888, 4.464, -8.377], [-3.991, 8.05, -7.443], [-8.058, 7.904, -7.274], [-7.982, 11.656, -7.05], [-3.962, 4.242, -7.063], [0.172, 4.155, -6.962], [-0.018, 1.926, -5.702], [-7.982, 5.953, -5.784], [-8.054, 9.786, -5.621], [0.033, 6.17, -5.66], [-4.022, 6.195, -5.662], [-6.015, 10.024, -4.253], [-2.005, 6.015, -4.253], [-6.015, 6.015, -4.253], [2.005, 2.005, -4.253], [-2.005, 2.005, -4.253], [-10.024, 8.019, -2.835], [-6.015, 4.01, -2.835], [-6.015, 8.019, -2.835], [2.005, 4.01, -2.835], [-2.005, 4.01, -2.835], [-4.01, 8.019, -1.418], [0.0, 4.01, -1.418], [-4.01, 4.01, -1.418], [-8.019, 8.019, -1.418], [0.0, 0.0, -1.418], [-8.019, 6.015, 0.0], [0.0, 6.015, 0.0], [-4.01, 6.015, 0.0], [-8.019, 10.024, 0.0], [0.0, 2.005, 0.0], [-2.005, 6.015, 1.418], [2.005, 2.005, 1.418], [-2.005, 2.005, 1.418], [-6.015, 6.015, 1.418], [-6.015, 10.024, 1.418], [-2.005, 8.019, 2.835], [2.005, 4.01, 2.835], [-2.005, 4.01, 2.835], [-6.015, 8.019, 2.835], [-10.024, 8.019, 2.835], [0.0, 4.01, 4.253], [-8.019, 8.019, 4.253], [0.0, 0.0, 4.253], [-4.01, 4.01, 4.253], [-4.01, 8.019, 4.253], [-0.062, 6.009, 5.647], [-7.978, 10.026, 5.663], [0.049, 1.98, 5.723], [-4.088, 6.03, 5.679], [-7.976, 6.023, 5.715], [-2.048, 1.846, 6.988], [-2.108, 6.096, 7.037], [-5.997, 9.946, 7.099], [-9.898, 9.919, 7.149], [-6.007, 6.135, 7.234], [-2.21, 3.939, 8.368], [-9.754, 7.901, 8.509], [1.827, 3.894, 8.59], [-6.071, 4.052, 8.605], [-5.916, 8.15, 8.752], [-0.169, 5.738, 9.725], [-0.177, 2.604, 9.736], [-4.116, 4.717, 10.009], [-7.928, 7.765, 10.22], [-3.842, 8.608, 10.266], [-10.874, 8.41, 10.566], [2.611, 4.692, 10.785], [-2.111, 3.601, 10.963], [-8.613, 10.298, 11.159], [-5.213, 6.473, 11.292], [-7.401, 6.232, 12.138], [-1.889, 5.712, 12.23], [-9.189, 8.33, 12.556], [-3.568, 7.52, 12.617], [-7.75, 11.821, 12.823], [-2.156, 1.999, 12.815], [0.865, 2.923, 13.08], [-6.099, 9.276, 13.14], [-4.515, 4.252, 13.342], [-7.823, 7.384, 14.603], [-2.456, 6.043, 14.604], [-1.048, 0.782, 14.91], [-8.653, 10.093, 14.632], [-7.114, 4.866, 14.837], [0.201, 5.455, 14.568], [-5.053, 6.882, 14.959], [-1.686, 3.447, 14.99], [-10.432, 8.158, 15.007], [-4.359, 4.355, 17.048], [0.815, 2.658, 16.913], [-5.574, 9.509, 16.973], [-1.199, 5.335, 16.794], [-8.08, 11.322, 16.858], [-6.82, 6.59, 16.855], [-3.221, 7.173, 16.847], [-2.573, 1.774, 16.809], [-8.527, 8.702, 16.855], [-5.02, 6.903, 18.752], [0.256, 5.416, 19.082], [-10.371, 8.211, 18.702], [-1.67, 3.466, 18.632], [-8.415, 10.13, 19.154], [-7.033, 4.828, 18.986], [-2.398, 6.158, 19.12], [-1.054, 0.799, 18.812], [-7.753, 7.478, 19.136], [-4.546, 3.996, 20.958], [1.065, 2.874, 20.833], [-5.731, 9.468, 20.918], [-1.419, 4.626, 20.981], [-7.682, 11.814, 20.955], [-6.335, 6.5, 21.048], [-3.814, 7.132, 21.072], [-2.05, 2.141, 20.905], [-9.168, 8.434, 21.11]]}, "structure_relaxed_in_r2scan": {"lattice_angstrom": [[4.01, 4.01, 0.0], [-12.029, 8.019, 0.0], [-4.006, 5.376, 36.161]], "species": ["Ir", "Ir", "Ir", "Ir", "Ir", "Ir", "Ir", "Ir", "Ir", "La", "La", "La", "Ga", "Ga", "Ir", "Ir", "Ir", "Ir", "Ga", "Ga", "As", "As", "La", "As", "As", "As", "Ga", "Ga", "Ga", "Ga", "Ga", "As", "As", "As", "As", "As", "Ga", "Ga", "Ga", "Ga", "Ga", "As", "As", "As", "As", "As", "Ga", "Ga", "Ga", "Ga", "Ga", "As", "As", "As", "As", "As", "Ga", "Ga", "Ga", "Ga", "Ga", "As", "As", "As", "As", "As", "Ga", "Ga", "Ga", "Ga", "Ga", "As", "As", "As", "As", "As", "Ga", "Ga", "Ga", "Ga", "Ga", "As", "As", "As", "As", "As", "La", "Ga", "Ga", "Ga", "Ga", "Ga", "Ir", "Ir", "As", "As", "Ir", "As", "Ir", "Ir", "Ir", "As", "La", "La", "La", "Ir", "Ir", "Ir", "Ir", "Ir", "Ir", "Ir", "Ir", "Ir", "La", "La", "La", "Ir", "Ir", "Ir", "Ir", "Ir", "Ir", "Ir", "Ir", "Ir", "Ir", "Ir", "Ir", "Ir", "Ir", "Ir", "La", "La", "La", "Ir", "Ir", "Ir", "Ir", "Ir", "Ir"], "cartesian_positions_angstrom": [[0.969, 3.477, -13.346], [-7.74, 8.118, -13.471], [-4.47, 4.766, -13.29], [-2.559, 6.581, -12.93], [-1.158, 1.382, -12.868], [-5.854, 10.075, -12.954], [-5.165, 7.373, -13.321], [-10.37, 8.762, -13.263], [0.171, 6.038, -13.066], [-1.915, 4.071, -11.528], [-8.128, 10.851, -11.378], [-7.479, 5.183, -11.423], [0.747, 2.007, -11.352], [-9.024, 7.853, -11.221], [-5.032, 3.51, -11.028], [-6.496, 8.097, -11.096], [-4.561, 6.198, -11.043], [1.421, 4.345, -10.771], [0.087, 5.966, -9.647], [-2.837, 6.671, -9.359], [-5.383, 4.958, -9.036], [-6.183, 8.67, -8.777], [-0.711, 1.93, -8.798], [1.957, 3.283, -8.518], [-10.109, 7.282, -8.681], [-1.83, 4.538, -8.321], [-4.019, 8.017, -7.432], [-8.063, 7.892, -7.265], [-7.986, 11.654, -7.026], [-3.945, 4.247, -7.085], [0.223, 4.152, -6.909], [-0.01, 1.919, -5.691], [-7.978, 5.928, -5.773], [-8.052, 9.77, -5.606], [0.032, 6.191, -5.651], [-4.027, 6.173, -5.642], [-6.015, 10.024, -4.253], [-2.005, 6.015, -4.253], [-6.015, 6.015, -4.253], [2.005, 2.005, -4.253], [-2.005, 2.005, -4.253], [-10.024, 8.019, -2.835], [-6.015, 4.01, -2.835], [-6.015, 8.019, -2.835], [2.005, 4.01, -2.835], [-2.005, 4.01, -2.835], [-4.01, 8.019, -1.418], [0.0, 4.01, -1.418], [-4.01, 4.01, -1.418], [-8.019, 8.019, -1.418], [0.0, 0.0, -1.418], [-8.019, 6.015, 0.0], [0.0, 6.015, 0.0], [-4.01, 6.015, 0.0], [-8.019, 10.024, 0.0], [0.0, 2.005, 0.0], [-2.005, 6.015, 1.418], [2.005, 2.005, 1.418], [-2.005, 2.005, 1.418], [-6.015, 6.015, 1.418], [-6.015, 10.024, 1.418], [-2.005, 8.019, 2.835], [2.005, 4.01, 2.835], [-2.005, 4.01, 2.835], [-6.015, 8.019, 2.835], [-10.024, 8.019, 2.835], [0.0, 4.01, 4.253], [-8.019, 8.019, 4.253], [0.0, 0.0, 4.253], [-4.01, 4.01, 4.253], [-4.01, 8.019, 4.253], [-0.048, 6.013, 5.639], [-7.98, 10.024, 5.656], [0.061, 1.98, 5.72], [-4.078, 6.026, 5.67], [-7.983, 6.021, 5.697], [-2.046, 1.846, 6.996], [-2.09, 6.061, 7.036], [-5.995, 9.948, 7.096], [-9.893, 9.937, 7.159], [-6.01, 6.114, 7.218], [-2.167, 3.93, 8.378], [-9.763, 7.901, 8.498], [1.85, 3.923, 8.574], [-6.048, 4.023, 8.572], [-5.889, 8.13, 8.718], [-0.14, 5.741, 9.796], [-0.081, 2.643, 9.798], [-4.057, 4.732, 9.946], [-7.916, 7.74, 10.185], [-3.788, 8.571, 10.273], [-10.848, 8.404, 10.584], [2.647, 4.753, 10.783], [-2.068, 3.6, 10.967], [-8.582, 10.297, 11.077], [-5.157, 6.463, 11.224], [-7.36, 6.243, 12.078], [-1.816, 5.68, 12.283], [-9.191, 8.338, 12.541], [-3.566, 7.48, 12.646], [-7.792, 11.804, 12.817], [-2.171, 1.988, 12.819], [0.851, 2.893, 13.038], [-6.078, 9.262, 13.089], [-4.507, 4.247, 13.268], [-7.847, 7.324, 14.564], [-2.49, 6.015, 14.626], [-1.066, 0.8, 14.879], [-8.631, 10.073, 14.585], [-7.117, 4.862, 14.8], [0.16, 5.447, 14.484], [-5.096, 6.825, 14.942], [-1.693, 3.47, 15.041], [-10.441, 8.168, 14.99], [-4.407, 4.397, 16.987], [0.83, 2.681, 16.885], [-5.558, 9.514, 16.937], [-1.183, 5.354, 16.785], [-8.108, 11.31, 16.817], [-6.852, 6.603, 16.857], [-3.224, 7.195, 16.816], [-2.638, 1.768, 16.766], [-8.492, 8.7, 16.823], [-5.028, 6.919, 18.72], [0.241, 5.458, 19.078], [-10.372, 8.238, 18.645], [-1.742, 3.48, 18.576], [-8.48, 10.143, 19.092], [-7.058, 4.844, 18.973], [-2.431, 6.173, 19.075], [-1.094, 0.792, 18.761], [-7.775, 7.496, 19.107], [-4.537, 4.046, 20.868], [1.049, 2.88, 20.825], [-5.765, 9.494, 20.861], [-1.429, 4.639, 20.929], [-7.697, 11.835, 20.872], [-6.339, 6.522, 21.003], [-3.848, 7.16, 21.022], [-2.053, 2.184, 20.85], [-9.206, 8.45, 21.067]]}}, {"contact_face": "(11-20)", "contact_strains_percent": [4.2, -3.3], "area_angstrom2": 80.4, "formula": "As40Ga44Ir54La16", "electron_barrier_eV": 0.56, "hole_barrier_eV": 0.67, "interface_energy_J_per_m2": -0.17, "rough_electron_barriers_at_the_semiconductors_upper_and_lower_faces_from_the_field_in_its_middle_eV": [0.63, 0.49], "k_mesh": [4, 4, 1], "largest_force_eV_per_angstrom": 0.107, "relaxation_settled": true, "thickest_mixed_layer_angstrom": 2.9, "contact_atoms": 70, "contact_atoms_over_3.6_angstrom_from_the_semiconductors": 42, "structure_from_the_learned_potential": {"lattice_angstrom": [[4.01, 8.019, 0.0], [-8.019, 4.01, 0.0], [-1.857, 1.605, 39.991]], "species": ["La", "Ir", "Ir", "La", "Ir", "Ir", "Ir", "Ir", "Ir", "Ir", "Ir", "Ir", "Ga", "Ir", "Ga", "La", "La", "Ir", "Ir", "Ir", "Ga", "Ga", "Ga", "La", "La", "As", "As", "As", "As", "As", "Ga", "Ga", "Ga", "Ga", "Ga", "As", "As", "As", "As", "As", "Ga", "Ga", "Ga", "Ga", "Ga", "As", "As", "As", "As", "As", "Ga", "Ga", "Ga", "Ga", "Ga", "As", "As", "As", "As", "As", "Ga", "Ga", "Ga", "Ga", "Ga", "As", "As", "As", "As", "As", "Ga", "Ga", "Ga", "Ga", "Ga", "As", "As", "As", "As", "As", "Ga", "Ga", "Ga", "Ga", "Ga", "As", "As", "As", "As", "As", "Ga", "Ga", "Ga", "Ga", "Ga", "As", "As", "As", "As", "As", "La", "La", "Ga", "Ga", "Ga", "Ga", "Ir", "La", "Ir", "Ir", "Ir", "La", "Ir", "Ir", "Ir", "Ir", "Ir", "Ir", "Ir", "Ir", "La", "Ir", "La", "Ir", "Ir", "Ir", "Ir", "Ir", "Ir", "Ir", "Ir", "Ir", "Ir", "Ir", "La", "La", "Ir", "Ir", "Ir", "Ir", "Ir", "Ir", "Ir", "Ir", "Ir", "Ir", "La", "La", "Ir", "Ir", "Ir", "Ir", "Ir", "Ir"], "cartesian_positions_angstrom": [[0.738, 9.432, -14.937], [-1.984, 10.568, -14.586], [-4.205, 6.656, -14.412], [-1.423, 5.194, -14.454], [-4.458, 9.439, -14.438], [1.298, 3.909, -14.372], [-6.629, 5.22, -14.394], [3.082, 8.048, -14.216], [-2.436, 8.246, -13.224], [-4.519, 4.307, -13.213], [1.532, 6.212, -12.912], [-0.287, 2.343, -12.776], [-0.72, 9.885, -12.42], [-2.818, 6.005, -11.999], [1.826, 8.684, -12.018], [-5.347, 7.617, -11.809], [-3.466, 11.099, -11.988], [-2.584, 3.214, -11.838], [-0.494, 7.42, -11.772], [-0.399, 4.713, -11.602], [-4.497, 4.686, -10.747], [1.324, 6.098, -10.269], [-1.759, 5.943, -9.795], [-0.131, 2.261, -9.806], [0.039, 9.821, -9.521], [-5.968, 4.01, -8.8], [1.989, 4.096, -8.675], [2.076, 7.913, -8.642], [-2.083, 8.022, -8.58], [-2.039, 4.004, -8.33], [-4.072, 8.027, -7.167], [4.005, 7.956, -7.127], [-0.064, 7.908, -7.075], [0.07, 4.058, -7.057], [-4.105, 4.098, -7.04], [-4.025, 1.99, -5.713], [-4.047, 6.078, -5.662], [-3.99, 9.998, -5.694], [0.024, 1.982, -5.718], [0.017, 5.996, -5.619], [2.005, 6.015, -4.253], [-2.005, 2.005, -4.253], [-2.005, 6.015, -4.253], [-2.005, 10.024, -4.253], [-6.015, 6.015, -4.253], [2.005, 8.019, -2.835], [-2.005, 4.01, -2.835], [-2.005, 8.019, -2.835], [-6.015, 4.01, -2.835], [2.005, 4.01, -2.835], [-4.01, 8.019, -1.418], [4.01, 8.019, -1.418], [0.0, 4.01, -1.418], [0.0, 8.019, -1.418], [-4.01, 4.01, -1.418], [-4.01, 10.024, 0.0], [0.0, 2.005, 0.0], [0.0, 6.015, 0.0], [-4.01, 2.005, 0.0], [-4.01, 6.015, 0.0], [-2.005, 6.015, 1.418], [-2.005, 10.024, 1.418], [-6.015, 6.015, 1.418], [2.005, 6.015, 1.418], [-2.005, 2.005, 1.418], [-2.005, 8.019, 2.835], [-6.015, 4.01, 2.835], [2.005, 4.01, 2.835], [2.005, 8.019, 2.835], [-2.005, 4.01, 2.835], [0.0, 4.01, 4.253], [0.0, 8.019, 4.253], [-4.01, 4.01, 4.253], [-4.01, 8.019, 4.253], [0.0, 0.0, 4.253], [0.008, 6.014, 5.694], [-4.017, 1.987, 5.685], [-3.985, 6.014, 5.651], [-4.018, 10.035, 5.671], [-0.022, 2.012, 5.684], [-5.993, 6.043, 7.032], [-2.024, 9.969, 7.09], [-2.007, 5.995, 7.105], [2.022, 6.038, 7.117], [-2.029, 2.025, 7.13], [-5.958, 4.015, 8.417], [-5.903, 8.013, 8.48], [-2.142, 7.974, 8.556], [2.001, 8.044, 8.578], [-2.093, 4.021, 8.56], [0.071, 4.043, 9.72], [-7.861, 4.048, 9.865], [-0.145, 8.176, 9.883], [-4.153, 4.048, 10.051], [-4.086, 7.937, 10.186], [-0.185, 5.99, 11.161], [0.068, 2.12, 11.222], [-3.602, 10.037, 11.369], [-0.148, 10.055, 11.501], [-4.208, 5.936, 11.74], [2.103, 8.131, 12.163], [-2.013, 3.918, 12.578], [0.771, 5.238, 13.225], [-6.495, 6.111, 13.276], [-4.325, 9.942, 13.652], [-0.51, 8.094, 13.917], [-0.178, 0.399, 14.698], [-3.38, 6.885, 14.768], [1.632, 6.92, 14.897], [-2.581, 1.582, 15.003], [-5.824, 8.158, 14.838], [-5.386, 3.068, 14.625], [-0.36, 3.068, 14.862], [-0.883, 5.746, 15.015], [-6.367, 5.822, 15.999], [-2.414, 3.942, 16.068], [-4.193, 10.021, 16.129], [-0.27, 7.93, 16.382], [-4.829, 7.73, 17.498], [-4.265, 5.187, 17.405], [0.648, 4.913, 17.325], [-2.435, 8.782, 17.561], [-1.293, 0.882, 17.508], [-6.431, 3.502, 17.395], [-1.88, 6.224, 17.661], [-4.138, 2.344, 17.253], [-6.498, 5.814, 18.684], [-4.288, 10.181, 18.801], [-2.456, 3.779, 18.749], [-0.281, 8.211, 18.951], [-0.31, 3.037, 20.038], [1.622, 6.898, 20.158], [-0.118, 0.352, 20.354], [2.024, 4.286, 19.894], [-5.338, 3.034, 20.107], [-3.384, 6.95, 20.144], [-2.516, 1.572, 20.288], [-0.692, 5.646, 19.936], [-2.223, 4.083, 21.498], [-0.418, 7.763, 21.575], [-6.356, 6.149, 21.465], [-4.46, 9.814, 21.494], [-4.439, 4.819, 22.732], [-2.263, 9.157, 22.781], [-3.886, 2.205, 22.499], [-2.196, 6.374, 22.866], [-1.494, 0.903, 23.082], [0.648, 4.953, 22.836], [-6.938, 3.728, 22.638], [-4.535, 7.536, 22.856], [-6.381, 6.025, 24.112], [-4.366, 9.828, 24.177], [-2.264, 3.972, 24.124], [-0.442, 7.91, 24.296]]}, "structure_relaxed_in_r2scan": {"lattice_angstrom": [[4.01, 8.019, 0.0], [-8.019, 4.01, 0.0], [-1.79, 1.584, 40.118]], "species": ["La", "Ir", "Ir", "La", "Ir", "Ir", "Ir", "Ir", "Ir", "Ir", "Ir", "Ir", "Ga", "Ir", "Ga", "La", "La", "Ir", "Ir", "Ir", "Ga", "Ga", "Ga", "La", "La", "As", "As", "As", "As", "As", "Ga", "Ga", "Ga", "Ga", "Ga", "As", "As", "As", "As", "As", "Ga", "Ga", "Ga", "Ga", "Ga", "As", "As", "As", "As", "As", "Ga", "Ga", "Ga", "Ga", "Ga", "As", "As", "As", "As", "As", "Ga", "Ga", "Ga", "Ga", "Ga", "As", "As", "As", "As", "As", "Ga", "Ga", "Ga", "Ga", "Ga", "As", "As", "As", "As", "As", "Ga", "Ga", "Ga", "Ga", "Ga", "As", "As", "As", "As", "As", "Ga", "Ga", "Ga", "Ga", "Ga", "As", "As", "As", "As", "As", "La", "La", "Ga", "Ga", "Ga", "Ga", "Ir", "La", "Ir", "Ir", "Ir", "La", "Ir", "Ir", "Ir", "Ir", "Ir", "Ir", "Ir", "Ir", "La", "Ir", "La", "Ir", "Ir", "Ir", "Ir", "Ir", "Ir", "Ir", "Ir", "Ir", "Ir", "Ir", "La", "La", "Ir", "Ir", "Ir", "Ir", "Ir", "Ir", "Ir", "Ir", "Ir", "Ir", "La", "La", "Ir", "Ir", "Ir", "Ir", "Ir", "Ir"], "cartesian_positions_angstrom": [[0.543, 9.362, -15.035], [-2.021, 10.61, -14.588], [-4.324, 6.747, -14.569], [-1.438, 5.303, -14.555], [-4.505, 9.476, -14.463], [1.282, 3.944, -14.46], [-6.666, 5.298, -14.48], [2.976, 8.114, -14.371], [-2.522, 8.247, -13.286], [-4.514, 4.414, -13.316], [1.486, 6.264, -12.96], [-0.388, 2.448, -12.922], [-0.812, 9.94, -12.451], [-2.81, 6.044, -11.999], [1.756, 8.755, -12.192], [-5.377, 7.638, -11.891], [-3.494, 11.301, -12.149], [-2.671, 3.234, -11.915], [-0.513, 7.514, -11.82], [-0.431, 4.763, -11.648], [-4.493, 4.683, -10.788], [1.288, 6.176, -10.327], [-1.734, 6.025, -9.794], [-0.187, 2.308, -9.835], [0.016, 9.79, -9.575], [-5.992, 4.025, -8.808], [1.983, 4.123, -8.71], [2.051, 7.928, -8.578], [-2.048, 8.031, -8.45], [-2.042, 4.031, -8.338], [-4.1, 8.026, -7.158], [4.027, 7.941, -7.12], [-0.025, 7.922, -7.009], [0.071, 4.066, -7.059], [-4.122, 4.118, -7.061], [-4.022, 2.019, -5.699], [-4.049, 6.077, -5.653], [-4.0, 9.992, -5.675], [0.025, 1.983, -5.713], [0.019, 5.987, -5.603], [2.005, 6.015, -4.253], [-2.005, 2.005, -4.253], [-2.005, 6.015, -4.253], [-2.005, 10.024, -4.253], [-6.015, 6.015, -4.253], [2.005, 8.019, -2.835], [-2.005, 4.01, -2.835], [-2.005, 8.019, -2.835], [-6.015, 4.01, -2.835], [2.005, 4.01, -2.835], [-4.01, 8.019, -1.418], [4.01, 8.019, -1.418], [0.0, 4.01, -1.418], [0.0, 8.019, -1.418], [-4.01, 4.01, -1.418], [-4.01, 10.024, 0.0], [0.0, 2.005, 0.0], [0.0, 6.015, 0.0], [-4.01, 2.005, 0.0], [-4.01, 6.015, 0.0], [-2.005, 6.015, 1.418], [-2.005, 10.024, 1.418], [-6.015, 6.015, 1.418], [2.005, 6.015, 1.418], [-2.005, 2.005, 1.418], [-2.005, 8.019, 2.835], [-6.015, 4.01, 2.835], [2.005, 4.01, 2.835], [2.005, 8.019, 2.835], [-2.005, 4.01, 2.835], [0.0, 4.01, 4.253], [0.0, 8.019, 4.253], [-4.01, 4.01, 4.253], [-4.01, 8.019, 4.253], [0.0, 0.0, 4.253], [0.009, 6.016, 5.685], [-4.014, 1.986, 5.678], [-3.992, 6.015, 5.642], [-4.013, 10.034, 5.661], [-0.024, 2.014, 5.677], [-5.999, 6.05, 7.03], [-2.022, 9.965, 7.085], [-2.009, 6.0, 7.092], [2.026, 6.035, 7.107], [-2.027, 2.023, 7.128], [-5.956, 4.018, 8.392], [-5.899, 8.018, 8.475], [-2.151, 7.971, 8.545], [2.004, 8.033, 8.558], [-2.082, 4.032, 8.533], [0.073, 4.064, 9.709], [-7.856, 4.042, 9.839], [-0.139, 8.163, 9.848], [-4.15, 4.052, 10.018], [-4.09, 7.94, 10.205], [-0.216, 5.997, 11.18], [0.056, 2.11, 11.184], [-3.624, 10.048, 11.369], [-0.134, 10.063, 11.437], [-4.235, 5.927, 11.74], [2.079, 8.144, 12.175], [-2.021, 3.907, 12.524], [0.779, 5.22, 13.25], [-6.55, 6.082, 13.272], [-4.349, 9.913, 13.654], [-0.59, 8.025, 13.878], [-0.146, 0.359, 14.685], [-3.383, 6.826, 14.826], [1.621, 6.916, 14.938], [-2.512, 1.541, 14.92], [-5.823, 8.137, 14.867], [-5.361, 2.949, 14.639], [-0.358, 3.039, 14.899], [-0.847, 5.68, 15.077], [-6.398, 5.833, 16.094], [-2.409, 3.856, 16.154], [-4.234, 10.023, 16.148], [-0.274, 7.997, 16.339], [-4.894, 7.727, 17.505], [-4.261, 5.166, 17.441], [0.666, 4.914, 17.482], [-2.458, 8.738, 17.559], [-1.328, 0.902, 17.566], [-6.461, 3.496, 17.401], [-1.818, 6.182, 17.66], [-4.229, 2.371, 17.396], [-6.484, 5.811, 18.73], [-4.278, 10.148, 18.818], [-2.459, 3.738, 18.782], [-0.278, 8.194, 18.941], [-0.298, 3.076, 20.084], [1.581, 6.806, 20.137], [-0.162, 0.344, 20.41], [2.122, 4.204, 19.976], [-5.35, 2.973, 20.192], [-3.381, 6.948, 20.167], [-2.468, 1.514, 20.387], [-0.809, 5.675, 19.997], [-2.249, 4.015, 21.562], [-0.373, 7.856, 21.585], [-6.373, 6.081, 21.52], [-4.427, 9.873, 21.518], [-4.417, 4.885, 22.77], [-2.306, 9.065, 22.816], [-3.883, 2.218, 22.653], [-2.188, 6.375, 22.887], [-1.438, 0.871, 23.15], [0.675, 4.956, 22.806], [-6.885, 3.711, 22.678], [-4.509, 7.542, 22.889], [-6.373, 6.005, 24.184], [-4.374, 9.893, 24.227], [-2.285, 3.961, 24.186], [-0.373, 7.878, 24.311]]}}, {"contact_face": "(10-10)", "contact_strains_percent": [5.9, -1.2], "area_angstrom2": 96.5, "formula": "As49Ga47Ir63La17", "electron_barrier_eV": 0.64, "hole_barrier_eV": 0.59, "interface_energy_J_per_m2": -0.23, "rough_electron_barriers_at_the_semiconductors_upper_and_lower_faces_from_the_field_in_its_middle_eV": [0.57, 0.7], "k_mesh": [6, 2, 1], "largest_force_eV_per_angstrom": 0.075, "relaxation_settled": true, "thickest_mixed_layer_angstrom": 1.7, "contact_atoms": 80, "contact_atoms_over_3.6_angstrom_from_the_semiconductors": 52, "structure_from_the_learned_potential": {"lattice_angstrom": [[4.01, 4.01, 0.0], [-12.029, 12.029, 0.0], [3.541, -0.121, 38.039]], "species": ["Ir", "Ir", "Ir", "Ir", "Ir", "Ir", "Ir", "Ir", "Ir", "Ir", "Ir", "Ir", "Ir", "Ir", "Ir", "Ir", "Ir", "La", "La", "As", "Ir", "La", "Ir", "La", "La", "As", "As", "As", "As", "As", "As", "Ga", "Ga", "Ga", "Ga", "Ga", "Ga", "As", "As", "As", "As", "As", "As", "Ga", "Ga", "Ga", "Ga", "Ga", "Ga", "As", "As", "As", "As", "As", "As", "Ga", "Ga", "Ga", "Ga", "Ga", "Ga", "As", "As", "As", "As", "As", "As", "Ga", "Ga", "Ga", "Ga", "Ga", "Ga", "As", "As", "As", "As", "As", "As", "Ga", "Ga", "Ga", "Ga", "Ga", "Ga", "As", "As", "As", "As", "As", "As", "Ga", "Ga", "Ga", "Ga", "Ga", "Ga", "As", "As", "As", "As", "As", "As", "Ga", "Ga", "Ga", "Ga", "Ga", "Ga", "As", "As", "As", "As", "As", "As", "Ga", "Ga", "Ga", "La", "Ga", "Ir", "Ir", "Ir", "La", "Ir", "La", "La", "Ga", "Ir", "Ir", "Ir", "Ir", "Ir", "Ir", "Ir", "Ir", "Ir", "Ir", "Ir", "Ir", "Ir", "Ir", "Ir", "Ir", "La", "La", "La", "La", "Ir", "Ir", "Ir", "Ir", "Ir", "Ir", "Ir", "Ir", "Ir", "Ir", "Ir", "Ir", "Ir", "Ir", "Ir", "Ir", "Ir", "Ir", "Ir", "Ir", "La", "La", "La", "La", "Ir", "Ir", "Ir", "Ir"], "cartesian_positions_angstrom": [[-7.559, 11.159, -16.76], [1.199, 1.955, -16.366], [-1.598, 5.205, -16.433], [-4.854, 7.87, -16.058], [-4.245, 5.235, -15.853], [-10.072, 11.514, -15.949], [-8.166, 13.784, -15.846], [-2.285, 7.73, -15.653], [1.036, 4.483, -15.687], [-7.371, 8.782, -15.6], [-1.338, 2.663, -15.673], [-5.163, 10.671, -15.521], [0.034, 6.772, -15.009], [-2.563, 10.273, -14.929], [3.63, 4.322, -14.945], [-5.809, 13.206, -14.758], [-3.877, 6.593, -13.706], [-7.894, 11.449, -13.739], [1.655, 2.442, -13.511], [-7.017, 14.98, -13.422], [1.798, 5.596, -13.396], [-1.674, 4.594, -13.38], [-4.196, 11.721, -13.223], [-5.484, 8.782, -13.148], [-1.736, 8.416, -12.652], [0.259, 6.334, -11.526], [-0.484, 2.068, -11.539], [-8.107, 13.652, -11.481], [-3.844, 6.422, -11.31], [-8.097, 9.544, -11.443], [-3.888, 10.315, -11.237], [1.796, 1.947, -10.147], [-1.783, 5.976, -9.999], [-6.099, 13.89, -10.013], [-6.064, 9.954, -9.938], [-5.892, 6.167, -9.813], [1.922, 6.06, -9.766], [-10.086, 11.974, -8.666], [-1.895, 8.035, -8.56], [1.924, 3.927, -8.578], [-6.092, 11.964, -8.515], [-1.963, 4.07, -8.434], [-5.946, 8.079, -8.376], [3.971, 3.954, -7.179], [-8.105, 12.014, -7.134], [-4.051, 12.024, -7.09], [-3.976, 4.06, -7.056], [-3.905, 8.043, -7.067], [0.032, 3.991, -7.04], [-8.044, 10.025, -5.684], [-8.035, 14.016, -5.7], [-3.995, 6.044, -5.65], [-3.992, 10.036, -5.661], [-0.006, 1.95, -5.692], [0.012, 6.028, -5.669], [-6.015, 6.015, -4.253], [-6.015, 10.024, -4.253], [-2.005, 2.005, -4.253], [-2.005, 6.015, -4.253], [-10.024, 10.024, -4.253], [-10.024, 14.034, -4.253], [-6.015, 8.019, -2.835], [-6.015, 12.029, -2.835], [-2.005, 4.01, -2.835], [-2.005, 8.019, -2.835], [-10.024, 12.029, -2.835], [2.005, 4.01, -2.835], [-4.01, 4.01, -1.418], [-4.01, 8.019, -1.418], [0.0, 0.0, -1.418], [0.0, 4.01, -1.418], [-8.019, 8.019, -1.418], [-8.019, 12.029, -1.418], [-4.01, 6.015, 0.0], [-4.01, 10.024, 0.0], [0.0, 2.005, 0.0], [0.0, 6.015, 0.0], [-8.019, 10.024, 0.0], [-8.019, 14.034, 0.0], [-2.005, 2.005, 1.418], [-2.005, 6.015, 1.418], [-10.024, 10.024, 1.418], [2.005, 2.005, 1.418], [-6.015, 6.015, 1.418], [-6.015, 10.024, 1.418], [-2.005, 4.01, 2.835], [-2.005, 8.019, 2.835], [-10.024, 12.029, 2.835], [2.005, 4.01, 2.835], [-6.015, 8.019, 2.835], [-6.015, 12.029, 2.835], [0.0, 0.0, 4.253], [0.0, 4.01, 4.253], [-8.019, 8.019, 4.253], [-8.019, 12.029, 4.253], [-4.01, 4.01, 4.253], [-4.01, 8.019, 4.253], [-0.017, 2.011, 5.74], [0.06, 6.014, 5.769], [-8.054, 10.014, 5.611], [-8.068, 14.044, 5.669], [-3.96, 6.014, 5.67], [-4.077, 10.021, 5.652], [-2.023, 10.015, 6.942], [-6.036, 14.016, 7.01], [-6.106, 10.082, 7.066], [-1.982, 5.936, 7.163], [1.983, 2.03, 7.166], [2.071, 5.96, 7.306], [-6.265, 8.007, 8.312], [-9.554, 11.959, 8.382], [-1.877, 8.143, 8.524], [-6.337, 12.065, 8.596], [-1.764, 4.048, 8.753], [2.105, 3.899, 8.826], [-4.125, 7.666, 9.409], [-4.025, 10.98, 9.869], [-6.956, 14.564, 9.934], [0.112, 6.069, 10.275], [-4.489, 5.427, 10.298], [-5.678, 12.514, 10.906], [-2.879, 9.107, 10.95], [3.126, 3.511, 10.985], [0.1, 2.398, 10.952], [-2.361, 4.44, 11.082], [-8.689, 12.171, 11.245], [-6.26, 9.008, 11.328], [-2.653, 6.746, 11.991], [-4.252, 10.844, 12.559], [-6.877, 14.327, 12.527], [-0.764, 8.336, 12.585], [1.616, 4.762, 12.726], [-8.548, 9.396, 13.288], [0.192, 0.565, 13.304], [-0.742, 5.627, 13.306], [-9.473, 14.356, 13.307], [-5.766, 6.605, 13.395], [-2.555, 3.211, 13.37], [-6.627, 11.731, 13.364], [-3.478, 8.522, 13.515], [0.051, 3.143, 13.881], [-9.324, 11.852, 14.102], [-5.952, 9.229, 14.12], [-3.336, 5.789, 14.278], [2.018, 5.047, 15.674], [-1.259, 7.753, 15.556], [-3.968, 11.199, 15.594], [-7.289, 13.927, 15.534], [1.271, 1.541, 15.569], [-1.584, 4.293, 15.575], [-4.73, 7.513, 15.64], [-7.642, 10.552, 15.56], [0.109, 3.214, 17.236], [-3.349, 5.739, 17.029], [-5.86, 9.26, 17.195], [-9.35, 11.839, 17.103], [2.54, 2.35, 17.818], [-0.859, 5.57, 17.92], [-3.496, 8.296, 17.914], [-6.755, 11.674, 17.81], [0.192, 0.626, 17.84], [-2.471, 3.322, 17.916], [-5.767, 6.634, 17.925], [-8.402, 9.423, 17.855], [1.658, 4.819, 18.695], [-0.902, 8.182, 18.451], [-4.284, 10.823, 18.619], [-6.923, 14.246, 18.436], [-0.112, 2.823, 20.129], [-3.156, 6.009, 20.161], [-6.068, 8.907, 20.182], [-9.083, 12.009, 20.076], [3.407, 3.416, 20.107], [0.204, 6.52, 20.145], [-2.456, 9.263, 20.223], [-5.631, 12.657, 20.032]]}, "structure_relaxed_in_r2scan": {"lattice_angstrom": [[4.01, 4.01, 0.0], [-12.029, 12.029, 0.0], [3.527, -0.072, 38.144]], "species": ["Ir", "Ir", "Ir", "Ir", "Ir", "Ir", "Ir", "Ir", "Ir", "Ir", "Ir", "Ir", "Ir", "Ir", "Ir", "Ir", "Ir", "La", "La", "As", "Ir", "La", "Ir", "La", "La", "As", "As", "As", "As", "As", "As", "Ga", "Ga", "Ga", "Ga", "Ga", "Ga", "As", "As", "As", "As", "As", "As", "Ga", "Ga", "Ga", "Ga", "Ga", "Ga", "As", "As", "As", "As", "As", "As", "Ga", "Ga", "Ga", "Ga", "Ga", "Ga", "As", "As", "As", "As", "As", "As", "Ga", "Ga", "Ga", "Ga", "Ga", "Ga", "As", "As", "As", "As", "As", "As", "Ga", "Ga", "Ga", "Ga", "Ga", "Ga", "As", "As", "As", "As", "As", "As", "Ga", "Ga", "Ga", "Ga", "Ga", "Ga", "As", "As", "As", "As", "As", "As", "Ga", "Ga", "Ga", "Ga", "Ga", "Ga", "As", "As", "As", "As", "As", "As", "Ga", "Ga", "Ga", "La", "Ga", "Ir", "Ir", "Ir", "La", "Ir", "La", "La", "Ga", "Ir", "Ir", "Ir", "Ir", "Ir", "Ir", "Ir", "Ir", "Ir", "Ir", "Ir", "Ir", "Ir", "Ir", "Ir", "Ir", "La", "La", "La", "La", "Ir", "Ir", "Ir", "Ir", "Ir", "Ir", "Ir", "Ir", "Ir", "Ir", "Ir", "Ir", "Ir", "Ir", "Ir", "Ir", "Ir", "Ir", "Ir", "Ir", "La", "La", "La", "La", "Ir", "Ir", "Ir", "Ir"], "cartesian_positions_angstrom": [[-7.525, 11.224, -16.781], [1.142, 1.963, -16.373], [-1.556, 5.196, -16.336], [-4.824, 7.896, -16.132], [-4.203, 5.292, -15.836], [-9.974, 11.619, -15.846], [-8.201, 13.728, -15.767], [-2.248, 7.738, -15.736], [1.018, 4.467, -15.712], [-7.276, 8.828, -15.617], [-1.365, 2.624, -15.761], [-5.11, 10.63, -15.567], [0.062, 6.804, -15.044], [-2.553, 10.32, -14.985], [3.606, 4.308, -14.973], [-5.731, 13.172, -14.784], [-3.801, 6.593, -13.676], [-7.81, 11.35, -13.714], [1.657, 2.352, -13.517], [-7.062, 14.855, -13.551], [1.815, 5.598, -13.431], [-1.646, 4.588, -13.34], [-4.175, 11.667, -13.245], [-5.455, 8.725, -13.149], [-1.762, 8.492, -12.713], [0.256, 6.37, -11.54], [-0.435, 2.068, -11.498], [-8.129, 13.526, -11.445], [-3.836, 6.493, -11.272], [-8.085, 9.506, -11.385], [-3.92, 10.321, -11.183], [1.803, 1.96, -10.119], [-1.778, 6.011, -9.981], [-6.116, 13.889, -10.009], [-6.086, 9.967, -9.896], [-5.892, 6.172, -9.798], [1.923, 6.074, -9.781], [-10.095, 11.973, -8.647], [-1.894, 8.051, -8.532], [1.93, 3.945, -8.567], [-6.101, 11.976, -8.487], [-1.97, 4.086, -8.433], [-5.943, 8.081, -8.355], [3.966, 3.959, -7.167], [-8.122, 12.014, -7.123], [-4.05, 12.027, -7.087], [-3.972, 4.061, -7.045], [-3.898, 8.042, -7.054], [0.024, 3.993, -7.045], [-8.045, 10.026, -5.676], [-8.038, 14.017, -5.691], [-3.996, 6.046, -5.639], [-3.993, 10.041, -5.655], [-0.006, 1.955, -5.687], [0.015, 6.027, -5.662], [-6.015, 6.015, -4.253], [-6.015, 10.024, -4.253], [-2.005, 2.005, -4.253], [-2.005, 6.015, -4.253], [-10.024, 10.024, -4.253], [-10.024, 14.034, -4.253], [-6.015, 8.019, -2.835], [-6.015, 12.029, -2.835], [-2.005, 4.01, -2.835], [-2.005, 8.019, -2.835], [-10.024, 12.029, -2.835], [2.005, 4.01, -2.835], [-4.01, 4.01, -1.418], [-4.01, 8.019, -1.418], [0.0, 0.0, -1.418], [0.0, 4.01, -1.418], [-8.019, 8.019, -1.418], [-8.019, 12.029, -1.418], [-4.01, 6.015, 0.0], [-4.01, 10.024, 0.0], [0.0, 2.005, 0.0], [0.0, 6.015, 0.0], [-8.019, 10.024, 0.0], [-8.019, 14.034, 0.0], [-2.005, 2.005, 1.418], [-2.005, 6.015, 1.418], [-10.024, 10.024, 1.418], [2.005, 2.005, 1.418], [-6.015, 6.015, 1.418], [-6.015, 10.024, 1.418], [-2.005, 4.01, 2.835], [-2.005, 8.019, 2.835], [-10.024, 12.029, 2.835], [2.005, 4.01, 2.835], [-6.015, 8.019, 2.835], [-6.015, 12.029, 2.835], [0.0, 0.0, 4.253], [0.0, 4.01, 4.253], [-8.019, 8.019, 4.253], [-8.019, 12.029, 4.253], [-4.01, 4.01, 4.253], [-4.01, 8.019, 4.253], [-0.014, 2.008, 5.728], [0.064, 6.015, 5.73], [-8.026, 10.015, 5.615], [-8.056, 14.044, 5.669], [-3.959, 6.014, 5.654], [-4.065, 10.016, 5.641], [-2.014, 9.988, 6.933], [-6.014, 14.0, 7.013], [-6.074, 10.06, 7.084], [-1.966, 5.908, 7.124], [1.989, 2.013, 7.167], [2.061, 5.963, 7.28], [-6.231, 7.975, 8.305], [-9.524, 11.948, 8.375], [-1.822, 8.107, 8.477], [-6.261, 12.039, 8.61], [-1.659, 4.056, 8.728], [2.075, 3.902, 8.8], [-4.059, 7.737, 9.411], [-4.071, 10.983, 9.799], [-6.947, 14.575, 9.922], [0.17, 6.08, 10.222], [-4.479, 5.449, 10.275], [-5.675, 12.569, 10.934], [-2.856, 9.21, 10.974], [3.14, 3.554, 10.948], [0.088, 2.442, 10.993], [-2.362, 4.456, 11.048], [-8.69, 12.235, 11.262], [-6.335, 9.106, 11.269], [-2.605, 6.789, 11.89], [-4.275, 10.867, 12.564], [-6.891, 14.382, 12.529], [-0.771, 8.365, 12.578], [1.655, 4.837, 12.712], [-8.547, 9.425, 13.309], [0.2, 0.617, 13.361], [-0.743, 5.648, 13.288], [-9.487, 14.413, 13.309], [-5.78, 6.688, 13.364], [-2.496, 3.306, 13.375], [-6.635, 11.767, 13.391], [-3.47, 8.515, 13.495], [0.103, 3.226, 13.93], [-9.338, 11.842, 14.077], [-5.916, 9.315, 14.052], [-3.335, 5.88, 14.164], [1.992, 5.109, 15.67], [-1.238, 7.82, 15.583], [-3.932, 11.237, 15.623], [-7.307, 13.941, 15.561], [1.306, 1.557, 15.595], [-1.596, 4.42, 15.574], [-4.633, 7.627, 15.655], [-7.568, 10.612, 15.591], [0.103, 3.25, 17.232], [-3.4, 5.761, 17.103], [-5.832, 9.35, 17.255], [-9.404, 11.838, 17.147], [2.546, 2.394, 17.839], [-0.86, 5.648, 17.904], [-3.465, 8.36, 17.916], [-6.808, 11.724, 17.873], [0.149, 0.65, 17.845], [-2.48, 3.354, 17.886], [-5.746, 6.732, 17.986], [-8.392, 9.461, 17.91], [1.6, 4.821, 18.649], [-0.897, 8.232, 18.542], [-4.306, 10.869, 18.72], [-6.932, 14.3, 18.518], [-0.183, 2.855, 20.148], [-3.132, 6.083, 20.199], [-6.078, 9.008, 20.294], [-9.105, 12.07, 20.155], [3.366, 3.524, 20.158], [0.257, 6.506, 20.18], [-2.452, 9.394, 20.268], [-5.671, 12.718, 20.119]]}}, {"contact_face": "(10-10)", "contact_strains_percent": [7.0, -2.1], "area_angstrom2": 96.5, "formula": "As48Ga47Ir64La20", "electron_barrier_eV": 0.52, "hole_barrier_eV": 0.7, "interface_energy_J_per_m2": -0.21, "rough_electron_barriers_at_the_semiconductors_upper_and_lower_faces_from_the_field_in_its_middle_eV": [0.43, 0.61], "depth_of_the_deepest_atom_whose_bonding_differs_from_the_bulks_angstrom": 4.2, "k_mesh": [4, 4, 1], "largest_force_eV_per_angstrom": 0.1, "relaxation_settled": true, "thickest_mixed_layer_angstrom": 3.0, "contact_atoms": 84, "contact_atoms_over_3.6_angstrom_from_the_semiconductors": 56, "structure_from_the_learned_potential": {"lattice_angstrom": [[4.01, 8.019, 0.0], [-8.019, 8.019, 0.0], [2.56, -5.675, 39.151]], "species": ["Ir", "Ir", "Ir", "Ir", "Ir", "Ir", "Ir", "Ir", "Ir", "Ir", "Ir", "Ir", "Ir", "Ir", "Ir", "Ir", "La", "As", "La", "La", "Ir", "Ir", "Ir", "La", "As", "As", "As", "Ir", "As", "La", "As", "La", "Ga", "Ga", "Ga", "Ga", "Ga", "Ga", "As", "As", "As", "As", "As", "As", "Ga", "Ga", "Ga", "Ga", "Ga", "Ga", "As", "As", "As", "As", "As", "As", "Ga", "Ga", "Ga", "Ga", "Ga", "Ga", "As", "As", "As", "As", "As", "As", "Ga", "Ga", "Ga", "Ga", "Ga", "Ga", "As", "As", "As", "As", "As", "As", "Ga", "Ga", "Ga", "Ga", "Ga", "Ga", "As", "As", "As", "As", "As", "As", "Ga", "Ga", "Ga", "Ga", "Ga", "Ga", "As", "As", "As", "As", "As", "As", "Ga", "Ga", "Ga", "Ga", "Ga", "Ga", "As", "As", "As", "As", "As", "La", "As", "Ga", "Ga", "La", "Ga", "Ga", "Ga", "Ir", "La", "La", "Ir", "Ir", "Ir", "La", "La", "Ir", "Ir", "Ir", "Ir", "Ir", "Ir", "Ir", "Ir", "Ir", "Ir", "Ir", "Ir", "Ir", "Ir", "Ir", "Ir", "La", "La", "La", "La", "Ir", "Ir", "Ir", "Ir", "Ir", "Ir", "Ir", "Ir", "Ir", "Ir", "Ir", "Ir", "Ir", "Ir", "Ir", "Ir", "Ir", "Ir", "Ir", "Ir", "La", "La", "La", "La", "Ir", "Ir", "Ir", "Ir"], "cartesian_positions_angstrom": [[-4.042, 15.367, -17.042], [-1.009, 9.316, -16.927], [-6.079, 11.353, -16.477], [-2.949, 5.378, -16.419], [-3.342, 7.964, -15.992], [-1.492, 11.613, -15.986], [-0.262, 1.825, -16.053], [-0.717, 6.898, -15.948], [-5.839, 8.753, -15.913], [1.033, 10.806, -15.859], [1.752, 5.936, -15.844], [-3.623, 13.097, -15.835], [-5.206, 6.178, -15.357], [-3.811, 10.516, -15.154], [-0.766, 4.37, -15.317], [1.334, 8.377, -14.807], [-3.838, 15.557, -13.981], [-1.423, 2.339, -13.927], [-1.658, 9.014, -13.865], [-6.242, 11.264, -13.59], [-2.215, 12.414, -13.626], [-4.618, 8.224, -13.588], [0.235, 6.201, -13.583], [-3.056, 5.126, -13.411], [2.279, 5.981, -12.262], [-5.684, 6.436, -12.259], [-0.821, 11.094, -11.888], [-0.49, 2.546, -11.705], [-4.334, 9.691, -11.621], [1.126, 8.672, -11.759], [-0.573, 5.14, -11.453], [-3.595, 12.554, -10.988], [-6.506, 9.906, -10.296], [-2.158, 9.909, -10.127], [1.399, 5.783, -9.953], [-4.943, 6.021, -9.882], [-2.437, 5.863, -9.872], [-1.402, 2.21, -9.538], [-6.013, 7.987, -8.708], [1.952, 7.956, -8.602], [-6.002, 11.873, -8.591], [-1.942, 7.974, -8.634], [-1.947, 11.978, -8.541], [-1.999, 4.096, -8.231], [-4.029, 8.107, -7.212], [-7.966, 7.914, -7.184], [0.005, 8.037, -7.118], [-4.001, 12.056, -7.118], [0.107, 4.009, -6.996], [-0.037, 11.997, -6.958], [0.013, 1.931, -5.706], [0.022, 6.044, -5.659], [-0.013, 9.983, -5.634], [-4.028, 6.083, -5.707], [-4.002, 10.041, -5.701], [-4.016, 14.019, -5.673], [-6.015, 6.015, -4.253], [-6.015, 10.024, -4.253], [2.005, 6.015, -4.253], [-2.005, 2.005, -4.253], [-2.005, 6.015, -4.253], [-2.005, 10.024, -4.253], [-6.015, 8.019, -2.835], [2.005, 4.01, -2.835], [2.005, 8.019, -2.835], [-2.005, 4.01, -2.835], [-2.005, 8.019, -2.835], [-2.005, 12.029, -2.835], [-4.01, 4.01, -1.418], [-4.01, 8.019, -1.418], [-4.01, 12.029, -1.418], [0.0, 0.0, -1.418], [0.0, 4.01, -1.418], [0.0, 8.019, -1.418], [-4.01, 6.015, 0.0], [-4.01, 10.024, 0.0], [-4.01, 14.034, 0.0], [0.0, 2.005, 0.0], [0.0, 6.015, 0.0], [0.0, 10.024, 0.0], [-2.005, 2.005, 1.418], [-2.005, 6.015, 1.418], [-2.005, 10.024, 1.418], [-6.015, 6.015, 1.418], [-6.015, 10.024, 1.418], [2.005, 6.015, 1.418], [-2.005, 4.01, 2.835], [-2.005, 8.019, 2.835], [-2.005, 12.029, 2.835], [-6.015, 8.019, 2.835], [2.005, 4.01, 2.835], [2.005, 8.019, 2.835], [0.0, 0.0, 4.253], [0.0, 4.01, 4.253], [0.0, 8.019, 4.253], [-4.01, 4.01, 4.253], [-4.01, 8.019, 4.253], [-4.01, 12.029, 4.253], [-0.074, 1.99, 5.732], [-0.01, 6.006, 5.662], [-0.139, 10.071, 5.659], [-3.999, 5.976, 5.672], [-3.912, 10.04, 5.63], [-3.995, 14.032, 5.749], [-5.873, 9.985, 6.944], [-2.006, 5.894, 7.084], [1.946, 6.095, 7.12], [1.719, 10.041, 7.155], [-1.928, 13.964, 7.153], [-2.059, 10.12, 7.226], [-1.806, 7.959, 8.368], [1.967, 3.993, 8.399], [-5.878, 7.964, 8.49], [1.733, 7.981, 8.753], [-2.105, 4.094, 8.804], [-0.007, 1.826, 9.076], [-2.107, 12.205, 8.996], [-3.794, 8.246, 9.66], [-4.285, 12.947, 9.848], [-0.476, 9.844, 10.222], [-3.415, 5.683, 10.663], [1.392, 3.785, 10.934], [2.673, 8.076, 11.347], [-1.175, 12.247, 11.425], [-0.119, 6.52, 11.442], [-6.113, 6.999, 11.749], [-2.806, 7.853, 11.82], [0.569, 1.658, 11.906], [2.743, 5.583, 11.937], [-1.813, 3.323, 11.955], [-4.03, 10.619, 12.274], [-1.272, 9.768, 13.006], [-3.417, 5.588, 13.303], [1.095, 8.707, 13.38], [1.182, 3.83, 13.531], [3.642, 7.58, 13.631], [-1.241, 7.284, 13.942], [-1.707, 12.183, 14.074], [-3.871, 8.072, 14.218], [-6.188, 9.384, 14.252], [1.323, 6.326, 14.226], [-0.739, 2.06, 14.304], [-4.435, 12.994, 14.354], [0.647, 11.119, 14.285], [-1.095, 4.728, 14.609], [-6.145, 6.704, 14.736], [-3.934, 10.587, 15.258], [-1.256, 9.526, 16.213], [-3.542, 5.773, 16.332], [3.346, 7.583, 16.442], [1.459, 3.601, 16.52], [-5.163, 8.513, 16.467], [-2.795, 12.758, 16.378], [-0.088, 6.502, 16.39], [-1.921, 2.849, 16.444], [-3.689, 10.593, 17.862], [-6.208, 6.718, 18.04], [1.065, 8.633, 17.807], [-1.168, 4.734, 18.02], [-1.172, 7.345, 18.678], [0.621, 11.046, 18.598], [-4.354, 13.016, 18.658], [-6.129, 9.346, 18.775], [-3.81, 8.145, 18.752], [-1.658, 12.255, 18.625], [1.161, 6.054, 18.653], [-0.762, 2.118, 18.666], [-1.714, 9.769, 19.47], [-3.32, 5.627, 19.263], [3.774, 7.614, 19.341], [1.477, 3.705, 19.664], [1.05, 8.619, 20.846], [-1.072, 4.718, 21.029], [-5.875, 6.714, 20.968], [-3.987, 10.796, 21.074], [-2.655, 7.565, 21.024], [-0.306, 11.819, 20.923], [2.679, 5.876, 20.957], [0.361, 1.548, 20.969]]}, "structure_relaxed_in_r2scan": {"lattice_angstrom": [[4.01, 8.019, 0.0], [-8.019, 8.019, 0.0], [2.414, -5.459, 39.368]], "species": ["Ir", "Ir", "Ir", "Ir", "Ir", "Ir", "Ir", "Ir", "Ir", "Ir", "Ir", "Ir", "Ir", "Ir", "Ir", "Ir", "La", "As", "La", "La", "Ir", "Ir", "Ir", "La", "As", "As", "As", "Ir", "As", "La", "As", "La", "Ga", "Ga", "Ga", "Ga", "Ga", "Ga", "As", "As", "As", "As", "As", "As", "Ga", "Ga", "Ga", "Ga", "Ga", "Ga", "As", "As", "As", "As", "As", "As", "Ga", "Ga", "Ga", "Ga", "Ga", "Ga", "As", "As", "As", "As", "As", "As", "Ga", "Ga", "Ga", "Ga", "Ga", "Ga", "As", "As", "As", "As", "As", "As", "Ga", "Ga", "Ga", "Ga", "Ga", "Ga", "As", "As", "As", "As", "As", "As", "Ga", "Ga", "Ga", "Ga", "Ga", "Ga", "As", "As", "As", "As", "As", "As", "Ga", "Ga", "Ga", "Ga", "Ga", "Ga", "As", "As", "As", "As", "As", "La", "As", "Ga", "Ga", "La", "Ga", "Ga", "Ga", "Ir", "La", "La", "Ir", "Ir", "Ir", "La", "La", "Ir", "Ir", "Ir", "Ir", "Ir", "Ir", "Ir", "Ir", "Ir", "Ir", "Ir", "Ir", "Ir", "Ir", "Ir", "Ir", "La", "La", "La", "La", "Ir", "Ir", "Ir", "Ir", "Ir", "Ir", "Ir", "Ir", "Ir", "Ir", "Ir", "Ir", "Ir", "Ir", "Ir", "Ir", "Ir", "Ir", "Ir", "Ir", "La", "La", "La", "La", "Ir", "Ir", "Ir", "Ir"], "cartesian_positions_angstrom": [[-4.011, 15.177, -17.101], [-0.981, 9.192, -16.937], [-6.335, 11.264, -16.55], [-2.97, 5.195, -16.332], [-3.344, 7.817, -15.981], [-1.428, 11.561, -16.015], [-0.361, 1.563, -16.114], [-0.803, 6.77, -15.9], [-5.781, 8.749, -15.98], [1.032, 10.62, -15.869], [1.716, 5.799, -15.875], [-3.626, 12.95, -15.831], [-5.276, 6.139, -15.384], [-3.725, 10.363, -15.194], [-0.47, 4.24, -15.435], [1.377, 8.236, -14.802], [-3.844, 15.431, -13.99], [-1.353, 2.301, -13.992], [-1.613, 8.99, -13.86], [-6.06, 11.184, -13.623], [-2.206, 12.346, -13.636], [-4.636, 8.16, -13.614], [0.224, 6.11, -13.552], [-3.028, 4.984, -13.44], [2.281, 5.889, -12.211], [-5.63, 6.366, -12.267], [-0.812, 11.048, -11.8], [-0.519, 2.602, -11.753], [-4.307, 9.623, -11.611], [1.202, 8.616, -11.814], [-0.597, 5.144, -11.4], [-3.566, 12.5, -10.97], [-6.555, 9.829, -10.382], [-2.164, 9.869, -10.068], [1.394, 5.756, -9.904], [-4.919, 5.98, -9.866], [-2.446, 5.888, -9.808], [-1.341, 2.228, -9.557], [-6.031, 7.974, -8.694], [1.966, 7.97, -8.613], [-5.996, 11.825, -8.575], [-1.959, 7.976, -8.558], [-1.952, 11.971, -8.496], [-1.98, 4.079, -8.209], [-4.059, 8.116, -7.193], [-7.973, 7.921, -7.181], [0.027, 8.051, -7.114], [-4.001, 12.068, -7.106], [0.124, 4.007, -6.982], [-0.034, 11.989, -6.95], [0.011, 1.932, -5.69], [0.025, 6.052, -5.657], [-0.007, 9.982, -5.617], [-4.029, 6.082, -5.7], [-4.007, 10.052, -5.685], [-4.021, 14.031, -5.66], [-6.015, 6.015, -4.253], [-6.015, 10.024, -4.253], [2.005, 6.015, -4.253], [-2.005, 2.005, -4.253], [-2.005, 6.015, -4.253], [-2.005, 10.024, -4.253], [-6.015, 8.019, -2.835], [2.005, 4.01, -2.835], [2.005, 8.019, -2.835], [-2.005, 4.01, -2.835], [-2.005, 8.019, -2.835], [-2.005, 12.029, -2.835], [-4.01, 4.01, -1.418], [-4.01, 8.019, -1.418], [-4.01, 12.029, -1.418], [0.0, 0.0, -1.418], [0.0, 4.01, -1.418], [0.0, 8.019, -1.418], [-4.01, 6.015, 0.0], [-4.01, 10.024, 0.0], [-4.01, 14.034, 0.0], [0.0, 2.005, 0.0], [0.0, 6.015, 0.0], [0.0, 10.024, 0.0], [-2.005, 2.005, 1.418], [-2.005, 6.015, 1.418], [-2.005, 10.024, 1.418], [-6.015, 6.015, 1.418], [-6.015, 10.024, 1.418], [2.005, 6.015, 1.418], [-2.005, 4.01, 2.835], [-2.005, 8.019, 2.835], [-2.005, 12.029, 2.835], [-6.015, 8.019, 2.835], [2.005, 4.01, 2.835], [2.005, 8.019, 2.835], [0.0, 0.0, 4.253], [0.0, 4.01, 4.253], [0.0, 8.019, 4.253], [-4.01, 4.01, 4.253], [-4.01, 8.019, 4.253], [-4.01, 12.029, 4.253], [-0.023, 1.981, 5.705], [-0.034, 6.006, 5.673], [-0.119, 10.051, 5.633], [-4.026, 5.983, 5.662], [-3.902, 10.045, 5.609], [-4.02, 14.049, 5.766], [-5.824, 10.016, 6.967], [-2.056, 5.838, 7.097], [1.916, 6.132, 7.158], [1.768, 10.116, 7.081], [-1.939, 14.074, 7.182], [-2.057, 10.101, 7.184], [-1.812, 7.911, 8.339], [1.974, 4.042, 8.446], [-5.801, 8.043, 8.564], [1.672, 8.034, 8.785], [-2.216, 3.984, 8.727], [0.008, 1.89, 9.024], [-2.124, 12.422, 9.1], [-3.688, 8.309, 9.786], [-4.323, 13.011, 9.929], [-0.643, 9.966, 10.028], [-3.258, 5.8, 10.893], [1.333, 3.788, 11.02], [3.058, 7.791, 11.004], [-1.161, 12.387, 11.439], [-0.167, 6.685, 11.63], [-6.003, 7.085, 11.945], [-2.785, 8.115, 12.031], [0.423, 1.665, 11.953], [2.651, 5.602, 12.02], [-2.008, 3.173, 11.94], [-4.011, 10.782, 12.484], [-1.079, 10.018, 12.932], [-3.29, 5.766, 13.434], [1.017, 8.818, 13.791], [0.964, 3.896, 13.533], [3.377, 7.705, 13.595], [-1.321, 7.528, 14.162], [-1.75, 12.379, 14.173], [-4.059, 8.134, 14.368], [-6.296, 9.501, 14.335], [1.147, 6.347, 14.378], [-0.83, 2.198, 14.443], [-4.499, 13.152, 14.475], [0.657, 11.333, 14.417], [-1.132, 4.909, 14.685], [-6.464, 6.864, 14.867], [-4.146, 10.665, 15.426], [-1.311, 9.744, 16.304], [-3.742, 5.878, 16.489], [3.152, 7.724, 16.533], [1.307, 3.685, 16.692], [-5.357, 8.627, 16.612], [-2.924, 12.828, 16.476], [-0.243, 6.586, 16.588], [-1.998, 2.927, 16.611], [-3.798, 10.664, 17.99], [-6.41, 6.786, 18.172], [0.926, 8.74, 17.981], [-1.391, 4.85, 18.235], [-1.288, 7.44, 18.863], [0.515, 11.15, 18.783], [-4.501, 13.081, 18.803], [-6.34, 9.359, 18.931], [-3.994, 8.206, 18.939], [-1.772, 12.322, 18.732], [1.039, 6.132, 18.817], [-0.85, 2.279, 18.866], [-1.899, 9.846, 19.643], [-3.475, 5.723, 19.451], [3.564, 7.707, 19.448], [1.285, 3.756, 19.894], [0.959, 8.717, 21.008], [-1.211, 4.84, 21.248], [-6.214, 6.664, 21.075], [-4.201, 10.706, 21.246], [-2.811, 7.633, 21.217], [-0.473, 11.834, 21.091], [2.538, 5.884, 21.137], [0.172, 1.61, 21.199]]}}], "notes_on_the_results": {"notes": ["in all of its cells the two crystals have mixed, so the interface isn't abrupt: the barrier there is that of the mixed layer found, and not of the contact's own crystal and face, and the interface energy includes the heat of that reaction, as far as this thin cell and short search let it go", "the search could add or remove atoms at the chemical potentials given, as if from a reservoir, and the interface energy includes what that gained; had the two crystals been their only source, with pure elements left over, the same cells would give 0.23 J/m², or less if those elements reacted in turn", "the calculated gap is 0.2 to 0.4 eV narrower than the measured one"]}, "run_times": ["structure search with the learned potential PET-MAD, 5 runs (140 to 179 atoms): 681 to 952 s each on 16 vCPUs (AMD EPYC).", "r²SCAN relaxation in our DFT code, 2 runs (141 to 154 atoms): 284 to 594 s each on 16 vCPUs (AMD EPYC, Intel Xeon).", "r²SCAN single point in our DFT code (141 atoms): 983 s on 16 vCPUs (AMD EPYC).", "r²SCAN single point in our DFT code, 3 runs (154 to 179 atoms): 283 to 380 s each on 60 vCPUs (AMD EPYC).", "r²SCAN relaxation in our DFT code, 2 runs (176 to 179 atoms): 304 to 665 s each on 60 vCPUs (AMD EPYC)."]}